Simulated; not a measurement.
{"formula": "CaAu9Al2", "space_group": "I4_1/amd", "property": "electric field gradients and quadrupole couplings", "method": {"name": "r²SCAN", "program": "dft", "known_error": "These runs use's own PAW data, which differ from the ground state's."}, "notes": ["The gradients are for atoms at rest. Vzz is the tensor's principal value of largest size. A coupling is the size of eQVzz/h, for the isotope's tabulated quadrupole moment Q (Stone, IAEA, INDC(NDS)-0833, 2021). A site's number counts its element's sites in the structure's order.", "Spin–orbit coupling is left out, which can move the gradients at and beside Au. In our tests it moved some heavy elements' by next to nothing, and Bi's in Bi₂Se₃ by over half."], "caution": "Some of these results are doubtful; see the notes after them.", "values": {"sites": {"Ca": {"Vzz_1e21_V_per_m2": -0.63, "asymmetry": 0.0, "isotope": "43Ca", "quadrupole_coupling_size_MHz": 0.618, "highest_NQR_line_MHz": 0.132}, "Au1": {"Vzz_1e21_V_per_m2": 4.24, "asymmetry": 0.0, "Vzz_axis": "along c", "isotope": "197Au", "quadrupole_coupling_size_MHz": 56.0, "highest_NQR_line_MHz": 28.0}, "Au2": {"Vzz_1e21_V_per_m2": -6.66, "asymmetry": 0.38, "Vzz_axis": "at 83° to its shortest bond (to Al)", "isotope": "197Au", "quadrupole_coupling_size_MHz": 88.1, "highest_NQR_line_MHz": 45.1}, "Al": {"Vzz_1e21_V_per_m2": 1.09, "asymmetry": 0.86, "isotope": "27Al", "quadrupole_coupling_size_MHz": 3.86, "highest_NQR_line_MHz": 1.04}}}, "structure": {"origin_choice": 2, "cell": {"a": 11.246, "c": 7.047}, "sites": [["Ca", "4a", 0, 0.75, 0.125], ["Au", "4b", 0, 0.25, 0.375], ["Au", "32i", 0.1213, 0.057, 0.1755], ["Al", "8d", 0, 0, 0.5]], "relaxed_in": "r²SCAN", "starting_structure": "a calculated one from the Alexandria database"}, "ground_state": {"method": "r²SCAN", "program": "dft", "energy_above_hull_meV_per_atom": 40, "magnetic_order": "none"}, "notes_on_the_results": {"notes": ["By Löwdin's projections in the DFT code, Au1's d orbitals hold 9.71 electrons, and dxy + dx²−y² − (dxz + dyz)/2 − dz² is −0.04, with z along the axis of Vzz; Au2's d orbitals hold 9.70 electrons, and dxy + dx²−y² − (dxz + dyz)/2 − dz² is 0.00, with z along the axis of Vzz. These counts move charge from anions to cations, so they compare only between sites with like neighbours, and to about 0.03 electron. A positive imbalance makes Vzz more positive, but uneven p orbitals, which aren't counted, often outweigh it.", "The gradient at Au1 and Au2 is less sure than the known error says. Those of linear gold(I) were 11 to 38% too small, and those of square-planar gold(III) up to 1.9 mm/s off, most of all where the measured one is near zero.", "At Ca and Al, a coarser mesh of k-points may change the gradient by up to a quarter, or by 0.04 × 10²¹ V/m² where it is small.", "Where the asymmetry is near 1, Vzz's sign and axis say little."]}, "run_times": {"this_property": ["r²SCAN single point with electric field gradients (24 atoms, 500 k-points): 2.6 min on 4 vCPUs (Intel Xeon).", "r²SCAN single point with electric field gradients on a coarser k-mesh as a check (24 atoms, 256 k-points): 69 s on 4 vCPUs (Intel Xeon).", "r²SCAN single point (24 atoms, 256 k-points): 24 s on 16 vCPUs (AMD EPYC).", "Together these used 22 vCPU-minutes."]}}